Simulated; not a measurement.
{"series": "Pt(MeCp)(CH3)3* → Pt(MeCp)(CH2)(CH3)2* + H* (MeCp is methylcyclopentadienyl, C6H7), on the clean faces of conductors", "what_changes": "the face", "about": "These values are gathered from the members' own records, and the series may have further members that aren't given here. A pair of members is compared in the methods that have both. The methods disagree on it if two put it in opposite orders, each by more than any stated margin, and it's otherwise too close to tell if one is within that margin. Signs are counted likewise. A percentage is null where the mean size is within the margin. Agreement between methods doesn't show that they're right.", "quantities": [{"quantity": "the reaction's energy, in eV", "methods_and_checks": ["Plane-wave PAW DFT. rev-vdW-DF2 made the structures and vibrations, from starts that learned potentials proposed, and r²SCAN+rVV10, optB88-vdW and RPBE are single points on those structures. optB88-vdW is close kin to rev-vdW-DF2, so their agreement shows little, and RPBE has no dispersion, so it binds large fragments too weakly. A star marks what is adsorbed. Each fragment is alone in its cell on a clean face, where a film that grows is crowded and rough. Energies are electronic, with no zero-point energy unless they say so. Against 9 binding energies of H, O and small molecules on Ru, Rh and Ir, derived from measurements, the mean absolute error was 0.33 eV (29% of the mean size) in rev-vdW-DF2, 0.49 (43%) in r²SCAN+rVV10, 0.33 (29%) in optB88-vdW and 0.29 (25%) in RPBE. In rev-vdW-DF2, all of them were too strong. RPBE's error is mostly that of NH₃ and two alkanes, which it binds too weakly or not at all. In rev-vdW-DF2, 7 differences between them of over 0.2 eV (0.61 on average) were 25% off, and 100% had the right sign. So rev-vdW-DF2 missed our pass mark (0.2 eV and 25%, with differences under 50% off and 85% right in sign). Trends between faces are barely tested. No measured case had a halogen, a precursor or a large ligand, or was on Mo or a compound. In all 26 whole reactions that were checked against tabulated enthalpies (of metal halides, carbonyls and RuO₄), all four methods put the way from the gaseous precursor to the film too far uphill, by a mean 1.6 to 1.9 eV a molecule (47% to 57% of the mean size). Their spread doesn't show this error, and how it's shared among the steps is unknown."], "members": [{"member": "Pt(111)", "note": "Pt(MeCp)(CH3)3* is taken as it lands from the gas, with no full bond from its Pt to the slab. A form with one may be much lower, and may be the one in which it lands on another face. Pt(MeCp)(CH2)(CH3)2* has a ring that lies on the slab, and holds its Pt by only one carbon, so it's well on the way to splitting.", "rev-vdW-DF2": -1.52, "r²SCAN+rVV10": -1.83, "optB88-vdW": -1.38, "RPBE": -0.49}, {"member": "PtSi(011)", "note": "Pt(MeCp)(CH3)3* is taken as it lands from the gas, with no full bond from its Pt to the slab. A form with one may be much lower, and may be the one in which it lands on another face.", "rev-vdW-DF2": -1.84, "r²SCAN+rVV10": -2.28, "optB88-vdW": -1.8, "RPBE": -0.95}], "agreement": {"margin": 0.05, "all methods but RPBE": {"on_each_member's_sign": {"agree": 2, "disagree": 0}, "on_each_pair's_order": {"agree": 1, "disagree": 0}}, "all methods": {"on_each_member's_sign": {"agree": 2, "disagree": 0}, "on_each_pair's_order": {"agree": 1, "disagree": 0}}, "r²SCAN+rVV10 against rev-vdW-DF2": {"on_each_member's_sign": {"agree": 2, "disagree": 0}, "on_each_pair's_order": {"agree": 1, "disagree": 0}, "mean_difference": -0.375, "mean_absolute_difference_as_percent_of_the_mean_size": 22.3, "mean_absolute_difference_in_changes_between_members_as_percent_of_their_mean_size": 40.6}, "optB88-vdW against rev-vdW-DF2": {"on_each_member's_sign": {"agree": 2, "disagree": 0}, "on_each_pair's_order": {"agree": 1, "disagree": 0}, "mean_difference": 0.09, "mean_absolute_difference_as_percent_of_the_mean_size": 5.4, "mean_absolute_difference_in_changes_between_members_as_percent_of_their_mean_size": 31.3}, "RPBE against rev-vdW-DF2": {"on_each_member's_sign": {"agree": 2, "disagree": 0}, "on_each_pair's_order": {"agree": 1, "disagree": 0}, "mean_difference": 0.96, "mean_absolute_difference_as_percent_of_the_mean_size": 57.1, "mean_absolute_difference_in_changes_between_members_as_percent_of_their_mean_size": 43.7}}}, {"quantity": "the barrier, as the rise from the reactants to the highest of them, the top and the products, in eV", "methods_and_checks": ["Plane-wave PAW DFT. rev-vdW-DF2 made the structures and vibrations, from starts that learned potentials proposed, and r²SCAN+rVV10, optB88-vdW and RPBE are single points on those structures. optB88-vdW is close kin to rev-vdW-DF2, so their agreement shows little, and RPBE has no dispersion, so it binds large fragments too weakly. A star marks what is adsorbed. Each fragment is alone in its cell on a clean face, where a film that grows is crowded and rough. Energies are electronic, with no zero-point energy unless they say so. Against 15 barriers of small molecules on Ru, Rh, Ir and NiAl, derived from measurements (three are those of functionals that match molecular beams, one of them RPBE), the mean absolute error was 0.41 eV (46% of the mean size) in rev-vdW-DF2, 0.50 (55%) in r²SCAN+rVV10, 0.35 (39%) in optB88-vdW and 0.16 (18%) in RPBE. On average rev-vdW-DF2 put the 7 from the gas 0.56 eV (77%) too low, the 5 splittings on the surface 0.29 eV (31%) too low and the 3 recombinations 0.28 eV (22%) too high. In rev-vdW-DF2, 29 differences between them of over 0.2 eV (0.87 on average) were 58% off, and 86% had the right sign. So rev-vdW-DF2 missed our pass mark (0.2 eV and 25%, with differences under 50% off and 85% right in sign). RPBE met it. Trends between faces are barely tested. No measured case had a halogen, a precursor or a large ligand, or was on Mo or a silicide. In all 26 whole reactions that were checked against tabulated enthalpies (of metal halides, carbonyls and RuO₄), all four methods put the way from the gaseous precursor to the film too far uphill, by a mean 1.6 to 1.9 eV a molecule (47% to 57% of the mean size). Their spread doesn't show this error, and how it's shared among the steps is unknown."], "members": [{"member": "Pt(111)", "note": "Pt(MeCp)(CH3)3* is taken as it lands from the gas, with no full bond from its Pt to the slab. A form with one may be much lower, and may be the one in which it lands on another face. Pt(MeCp)(CH2)(CH3)2* has a ring that lies on the slab, and holds its Pt by only one carbon, so it's well on the way to splitting.", "rev-vdW-DF2": 0.91, "r²SCAN+rVV10": 0.99, "optB88-vdW": 0.88, "RPBE": 0.78}, {"member": "PtSi(011)", "note": "Pt(MeCp)(CH3)3* is taken as it lands from the gas, with no full bond from its Pt to the slab. A form with one may be much lower, and may be the one in which it lands on another face.", "r²SCAN+rVV10": 1.54, "optB88-vdW": 1.57, "RPBE": 1.64}]}]}